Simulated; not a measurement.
{"formula": "PrScSi", "space_group": "I4/mmm", "property": "optical response and colour of a metal", "method": {"name": "r²SCAN", "program": "our DFT code", "known_error": "In our tests on 21 metals, its reflectance near 633 nm missed the measured one by 4 percentage points in the median, but by 19 to 28 in copper, TiN and AuAl₂, and in an earlier test by 38 in VN."}, "notes": ["The spectrum is that of independent particles, without local fields or spin–orbit coupling. The free electrons' damping isn't calculated, but taken as 0.1 eV. The transitions between bands are smeared by 0.1 eV, and their lifetimes, which would smooth peaks and dips, are left out.", "A reflectance is a flat surface's at normal incidence, and the colour is that of its mirror reflection in daylight. They and ε are means over polarisations. The film is free-standing and has that mean ε, and the sunlight is AM1.5G. The sphere is far smaller than the wavelength, and a value for a range is a mean over photon energy.", "These are the figures of the magnetic order that is given, and can change much with that order. The plasma energy and colour can be far off if the moments are false. The 4f electrons of Pr are held in the core, so every transition from or to them is missing.", "The lowest plasmon is taken as the first energy at which ε₁ rises through zero with an ε₂ under 2, or under 5 if that zero is sharp. The strongest peak of energy loss can lie far higher. Over 8 eV ε₁ often grazes zero, so the plasmon can be many eV wide, and another zero could have counted. Its energy hasn't been tested against measurement.", "The remaining notes are on the crystal's structure and ground state.", "Pr is calculated as trivalent, with its 4f electrons held in the core, so their moment and levels are left out. Its PAW file is pslibrary's, regenerated with an added f projector that was set by agreement with VASP.", "r²SCAN can give a metal moments that are too large, or that the real one lacks, and can choose the wrong order."], "values": {"unscreened_plasma_energy_of_free_electrons_eV": 2.22, "least_unscreened_plasma_energy_over_polarisations_eV": 1.58, "polarisation_of_plasmon_and_onset": "across c", "lowest_plasmon_eV": 13.7, "interband_onset_eV": null, "reflectance_percent": {"450 nm": 47, "550 nm": 46, "633 nm": 50, "650 nm": 50}, "permittivity_at_633_nm": {"ε1": 2.9, "ε2": 18}, "interband_ε2": {"0.5 eV": 18, "0.75 eV": 17, "1 eV": 20, "1.25 eV": 17, "1.5 eV": 21, "2 eV": 17, "3 eV": 11, "5 eV": 9.3}, "colour_CIELAB": {"L*": 74, "a*": 2, "b*": 0, "C*": 2}, "sunlight_absorbed_by_an_opaque_piece_percent": 52, "daylight_through_a_10_nm_film_percent": 29, "width_of_hyperbolic_range_eV": 0.0, "absorption_of_a_small_sphere_in_water_um2_per_um3": {"400 to 700 nm": 17, "700 to 1350 nm": 4.5}, "mean_interband_ε2_from_800_to_2500_nm": 18}, "structure": {"cell": {"a": 4.317, "c": 16.047}, "sites": [["Pr", "4e", 0, 0, 0.1773], ["Sc", "4c", 0, 0.5, 0], ["Si", "4e", 0, 0, 0.3803]], "relaxed_in": "r²SCAN", "starting_structure": "a calculated one from the Materials Project"}, "ground_state": {"method": "r²SCAN", "program": "our DFT code", "energy_above_hull_meV_per_atom": 0, "magnetic_order_without_4f_moments": "ferromagnetic"}, "notes_on_the_results": {"notes": ["The free electrons' plasma energy is 2.22 eV (2.5 across c and 1.6 along c). The plasmon is given for light polarised across c, where the crystal conducts best. That polarisation's ε₁ first rises through zero at 0.48 eV, but with an ε₂ of 20 that is too damped to count as a plasmon. The lowest zero that is sharp, or has little loss, is the plasmon at 13.70 eV.", "Up to 8 eV, the mean ε₂ of the transitions between bands has local peaks of 20 at 1.0 eV, 22 at 1.6 eV and 8.0 at 6.4 eV. For light polarised across c, the ε₂ of the transitions between bands is already over 1 at 0.3 eV, the lowest energy that is looked at, so no onset is given. A clear window, in which it stays under 1 just above the plasmon, is looked for only where the plasmon lies under 5 eV.", "At 633 nm, by axis, ε is 5.7 + 17i across c and −2.7 + 19i along c. Depending on the polarisation, it reflects 46% across c and 56% along c, a contrast of 9 points by the unrounded values.", "The absorption of a small sphere of it in water has no strong, clear peak between 0.5 and 5 eV, but rises to 51 μm² per μm³ by 5 eV. The sphere's plasmon needs ε₁ near −3.5 and a small ε₂.", "From 1.68 eV to 2.98 eV, ε₁ is negative for one polarisation and positive for another, and that is the widest of several such stretches. But to count as hyperbolic it has to be larger in size than ε₂ in both, and no such range is 0.05 eV wide. Within that stretch it comes nearest at 2.04 eV, where ε is 5.7 + 16i across c and −2.9 + 17i along c."]}, "run_times": {"this_property": ["Our DFT code, r²SCAN single point with independent-particle optics (6 atoms, 576 k-points, 62 empty bands, spin-polarised): 8.4 min on 4 vCPUs (AMD EPYC)."]}}